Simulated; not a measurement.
{"material": "A free film of rutile (P4₂/mnm) GeO2 with (100) faces, 6 layers of cations thick, in a 2×2 cell, at its crystal's own lattice, with 5 × (H2O taken up) on each face of the cell", "series": ["A free film of a compound in the phase rutile (P4₂/mnm) with (100) faces, 6 layers of cations thick, in a 2×2 cell, at its crystal's own lattice, with 5 × (H2O taken up) on each face of the cell. What changes is the compound.", "A free film of rutile (P4₂/mnm) GeO2 with (100) faces, 6 layers of cations thick, in a 2×2 cell, at its crystal's own lattice, with n × (H2O taken up) on each face of the cell. What changes is the number n.", "A free film of rutile (P4₂/mnm) GeO2 with (100) faces, 6 layers of cations thick, in a 2×2 cell, at its crystal's own lattice, with both faces ended alike. What changes is the ending."], "method": "Plane-wave PAW DFT in VASP 6.6.1, with static nuclei and a 600 eV cutoff, on a neutral periodic film of Ge24O58H20 with 14 Å of vacuum and a dipole correction. It was cut from the crystal's r²SCAN+rVV10 structure (indexed on a cell of 4.404, 4.404 and 2.875 Å at 90.0°, 90.0° and 90.0°), with a face of 5.749 × 8.808 Å at 90.0°. Energies are on a 3×1 k-mesh that is shifted off Γ. Levels are on a 3×2 one with Γ, which can miss a band's edge, and so are HSE06's energies, as differences from r²SCAN+rVV10's. One-shot HSE06 is HSE06's energy and levels on r²SCAN+rVV10's orbitals, without self-consistency. There is no vibrational energy, substrate or electrode. The learned potential PET-MAD, with an electrostatic term of ours, relaxed 835 arrangements of a face on 1 cut of the crystal, with the inside held, and then 48 whole films. It also relaxed 4 starts made from the forms that like films take at another thickness or strain, in a smaller cell or in a like compound. With steps from PET-MAD, r²SCAN+rVV10 relaxed 3 structures, and this is the lowest that keeps the phase. The others ended +0.04 and +0.10 eV from it. No larger cell was searched, and no other phase unless this film or a like one fell into it. Its cations were cut only as they can be in the face's smallest cell. Every atom was free, with no symmetry. The other functionals' values are single points on that structure and on its crystal's. By our own marks, a film keeps its phase if at most a twentieth of its middle layers' bonds break, as few are new, and as vectors they lie within 0.35 Å of the crystal's on average. A bond that moves by over 1.2 Å counts as broken.", "known_errors": ["r²SCAN+rVV10's adsorption energies of water, with no vibrations, against 10 heats measured on oxides' powders: 39% off on average (our mark is 25%), and 10 are too large in size; the changes between them are 59% off (mark 50%), and 26 of 33 go the right way. This missed our marks.", "r²SCAN+rVV10's adsorption energies of water and ammonia, with no vibrations, against 6 from thermal desorption off single faces of TiO2 and MgO: 24% off on average (our mark is 25%), and 5 are too large in size; the changes between them are 40% off (mark 50%), and 6 of 6 go the right way. This met our marks.", "r²SCAN+rVV10's surface energies with water, against 7 measured on powders: 62% off on average (our mark is 25%), and 0 are too large in size; the changes between them are 92% off (mark 50%), and 13 of 17 go the right way. This missed our marks.", "The crystals' ionisation energies in HSE06, one-shot or self-consistent, against 9 from photoemission on oxides and GaN: 7% off on average (our mark is 10%), and 3 are too large in size; the changes between them are 71% off (mark 50%), and 24 of 27 go the right way. This missed our marks.", "A search with twice the effort, from another seed, found a lower form, by over 0.02 J/m², in 3 of 34 films with an ending or moved ions that keep their phase. The largest gain was 0.09 J/m², or 8% of their mean surface energy.", "The records give the forms so found, but a film with no such start may have missed as much.", "With hydrogen on the faces, the levels depend on which of several nearly tied arrangements is lowest. In 33 of our first 94 watered films with several forms, those within 0.1 eV of each other differed by over 0.5 eV in the vacuum's step, and by up to 1.9 eV, or 30% of an ionisation energy.", "In PBEsol, Quantum ESPRESSO's energies for each area differ from VASP's by 1.1% on average, in 82 of our bare films.", "On average over the 15 of our bare GeO2 films that had both, one-shot HSE06 differs from self-consistent HSE06 by 0.5% in the energy for each area, +0.01 eV (+0.1%) in the ionisation energy and -0.02 eV (-0.6%) in the gap."], "doubts": ["Some of these results are doubtful; see the notes after them."], "thickness_at_the_crystal's_density_nm": 1.32, "r²SCAN+rVV10_phase": "Of the 72 bonds that its middle has as cut, it has broken 0, and it has made 0 new. As vectors they lie 0.01 Å from the crystal's. The coordination there is 6.0. So it keeps its phase.", "energies": {"about": "The film's energy over that of its crystal and the gases, for the area of its two faces, so it's their mean. The cell takes up 10 H2O, as free molecules at 0 K.", "surface_energy_J_per_m2": {"r²SCAN+rVV10": -0.365, "r²SCAN": -0.376, "PBEsol": -0.53, "LDA": -0.965, "one-shot HSE06": -0.229}, "the_compound's_usual_phase": "rutile (P4₂/mnm)", "the_film's_energy_over_that_phase's_crystal_and_the_gases_meV_per_cation": {"r²SCAN+rVV10": -96.1, "r²SCAN": -99.0, "PBEsol": -139.5, "LDA": -254.2, "one-shot HSE06": -60.4}, "coverage": "9.87 × (H2O taken up) per nm²", "energy_of_the_change_from_the_bare_film_eV": {"for": "each (H2O taken up)", "r²SCAN+rVV10": -1.163, "r²SCAN": -0.992, "PBEsol": -0.989, "LDA": -1.476, "one-shot HSE06": -0.804, "methods_agree_on_the_sign": "yes"}}, "r²SCAN+rVV10_stress": {"about": "The film's stress beyond its crystal's, as the mean of its two faces. It's positive where a face would shrink, and x is along the cell's first axis.", "surface_stress_N_per_m": {"xx": -1.38, "yy": -1.73, "xy": 0.0}}, "levels_eV": {"the_top's_vacuum_over_the_bottom's": {"r²SCAN+rVV10": 0.01, "r²SCAN": 0.02, "PBEsol": 0.01, "LDA": 0.01}, "about_the_edges": "Against the vacuum beside each face. The film's own edges are its last filled and first empty levels, wherever in the film they lie. The crystal's edges are those of the bulk, placed by the mean potential at the middle layers' cations, so they leave out surface states and confinement.", "the_film's_own_edges": {"r²SCAN+rVV10": {"top": {"ionisation_energy": 6.66, "electron_affinity": 3.72}, "bottom": {"ionisation_energy": 6.64, "electron_affinity": 3.7}, "gap": 2.94}, "one-shot HSE06": {"top": {"ionisation_energy": 7.56, "electron_affinity": 3.4}, "bottom": {"ionisation_energy": 7.54, "electron_affinity": 3.39}, "gap": 4.15}}, "the_crystal's_edges": {"r²SCAN+rVV10": {"top": {"ionisation_energy": 6.57, "electron_affinity": 4.1}, "bottom": {"ionisation_energy": 6.55, "electron_affinity": 4.09}, "gap": 2.46}, "one-shot HSE06": {"top": {"ionisation_energy": 7.46, "electron_affinity": 3.78}, "bottom": {"ionisation_energy": 7.45, "electron_affinity": 3.77}, "gap": 3.68}}, "change_in_the_crystal's_ionisation_energy_from_the_bare_film_as_the_faces'_mean": {"r²SCAN+rVV10": -2.08, "one-shot HSE06": -2.1, "methods_agree_on_the_sign": "yes"}}, "r²SCAN+rVV10_structure": {"about": "Coordinations are Hoppe's effective ones, with their weighted bond lengths. An anion's charge is Bader's, with its hydrogens'. A face's anions are those down to 1.2 Å under its outer layer of cations.", "space_group_within_0.05_A": "P1", "its_cut_leaves_two_like_faces": true, "the_crystal": {"coordination": 6.0, "bond_A": 1.887, "bader_charge_e": 2.59, "anions": ["16 O on 3 cations at 1.89 Å, -1.30 e"]}, "layers_of_cations_from_the_top": {"coordination": [5.9, 6.0, 6.0, 6.0, 6.0, 5.9], "bond_A": [1.884, 1.887, 1.886, 1.886, 1.887, 1.884], "bader_charge_e": [2.58, 2.59, 2.59, 2.59, 2.59, 2.58]}, "spacings_between_them_A": [2.213, 2.2, 2.2, 2.199, 2.212], "their_changes_from_the_crystal's_percent": [0.5, -0.1, -0.1, -0.1, 0.5], "each_face's_anions_and_any_foreign_ones_inside": {"top": ["4 O on 3 cations at 1.89 Å, -1.30 e", "4 OH on 1 cation at 1.85 Å, -0.65 e", "4 OH on 2 cations at 1.90 Å, -0.63 e", "1 OH2 on 0 cations, +0.01 e"], "bottom": ["4 O on 3 cations at 1.89 Å, -1.30 e", "4 OH on 1 cation at 1.85 Å, -0.65 e", "4 OH on 2 cations at 1.90 Å, -0.63 e", "1 OH2 on 0 cations, +0.01 e"]}, "cell_A": [[5.749, 0.0, 0.0], [0.0, 8.808, 0.0], [0.0, 0.0, 33.2]], "fractional_positions": {"H": "0.5285 0.9253 0.7892; 0.4241 0.8421 0.7525; 0.7213 0.8733 0.7315; 0.8413 0.3923 0.7236; 0.3483 0.3920 0.7228; 0.1152 0.8984 0.7165; 0.5716 0.5431 0.6970; 0.9202 0.0420 0.6963; 0.0672 0.5386 0.6958; 0.4403 0.0397 0.6958; 0.3064 0.7896 0.3040; 0.6795 0.2886 0.3040; 0.8265 0.7918 0.3035; 0.1748 0.2930 0.3028; 0.6312 0.6485 0.2832; 0.3982 0.1422 0.2771; 0.9053 0.1423 0.2762; 0.0247 0.6233 0.2683; 0.3211 0.5926 0.2472; 0.2147 0.6765 0.2108", "O": "0.5503 0.8373 0.7725; 0.2759 0.8888 0.7076; 0.2077 0.3918 0.7068; 0.7045 0.3944 0.7067; 0.7969 0.8972 0.7055; 0.5245 0.6527 0.6926; 0.4754 0.1498 0.6923; 0.9721 0.1518 0.6922; 0.0214 0.6480 0.6917; 0.5084 0.8474 0.6399; 0.9889 0.3473 0.6397; 0.4879 0.3463 0.6396; 0.0090 0.8456 0.6391; 0.2439 0.0965 0.6255; 0.7444 0.0967 0.6254; 0.2538 0.5965 0.6254; 0.7521 0.5966 0.6254; 0.7481 0.4036 0.5733; 0.2478 0.4038 0.5733; 0.7489 0.9038 0.5733; 0.2496 0.9040 0.5733; 0.4975 0.1537 0.5590; 0.9997 0.6537 0.5590; 0.9976 0.1535 0.5589; 0.4997 0.6535 0.5589; 0.4979 0.3469 0.5071; 0.9994 0.8469 0.5071; 0.9978 0.3468 0.5071; 0.4994 0.8468 0.5071; 0.2483 0.5968 0.4927; 0.7489 0.0968 0.4926; 0.2489 0.0969 0.4926; 0.7484 0.5968 0.4926; 0.2475 0.4034 0.4409; 0.7496 0.9035 0.4408; 0.7474 0.4036 0.4408; 0.2497 0.9037 0.4408; 0.4975 0.6540 0.4265; 0.9984 0.6537 0.4265; 0.4991 0.1537 0.4264; 0.9988 0.1535 0.4264; 0.9949 0.3466 0.3744; 0.4931 0.3464 0.3744; 0.0027 0.8466 0.3743; 0.5032 0.8464 0.3742; 0.7379 0.5955 0.3607; 0.2590 0.0963 0.3601; 0.7581 0.0972 0.3601; 0.2386 0.5974 0.3599; 0.7255 0.3980 0.3081; 0.7748 0.9017 0.3076; 0.2715 0.8997 0.3075; 0.2223 0.4026 0.3072; 0.9495 0.6472 0.2943; 0.0423 0.1443 0.2931; 0.5391 0.1418 0.2930; 0.4705 0.6387 0.2921; 0.1942 0.5880 0.2274", "Ge": "0.2320 0.2506 0.6661; 0.2646 0.7503 0.6659; 0.7326 0.2529 0.6658; 0.7650 0.7523 0.6658; 0.4977 0.0001 0.5993; 0.9994 0.5002 0.5993; 0.9976 0.9999 0.5992; 0.4996 0.4997 0.5992; 0.7478 0.2501 0.5330; 0.2478 0.2502 0.5330; 0.2496 0.7502 0.5330; 0.7494 0.7502 0.5330; 0.4978 0.5002 0.4668; 0.9979 0.5001 0.4667; 0.9993 0.0001 0.4667; 0.4993 0.0001 0.4667; 0.2473 0.2497 0.4006; 0.7496 0.7498 0.4005; 0.7475 0.2501 0.4005; 0.2494 0.7501 0.4004; 0.9821 0.5023 0.3340; 0.0145 0.0028 0.3339; 0.4824 0.5002 0.3338; 0.5151 0.0005 0.3337"}}, "notes_on_the_results": {"doubts": ["Some of its molecules are on no cation, and can turn at little cost, so its levels and the vacuum's step are those of just one of many nearly tied arrangements."]}, "run_times": ["a crystal's r²SCAN+rVV10 relaxation in VASP, with steps from PET-MAD (6 atoms): 347 s on 16 vCPUs (AMD EPYC).", "a search of the faces with the learned potential PET-MAD, 5 runs (18 to 102 atoms): 103 to 836 s each on 16 vCPUs (AMD EPYC, Intel Xeon).", "a film's r²SCAN+rVV10 relaxation in VASP, with steps from PET-MAD (18 atoms): 622 s on 16 vCPUs (AMD EPYC).", "a film's r²SCAN+rVV10 relaxation in VASP, with steps from PET-MAD, 7 runs (102 atoms): 964 to 2,322 s each on 32 vCPUs (AMD EPYC).", "relaxations with the learned potential PET-MAD, 2 runs (102 atoms): 47 to 50 s each on 8 vCPUs (Intel Xeon).", "a film's single points in VASP, in r²SCAN+rVV10, r²SCAN, PBEsol and the LDA, with Bader's charges by critic2 (102 atoms): 3,256 s on 32 vCPUs (Intel Xeon).", "a film's one-shot HSE06 single point in VASP, after one in r²SCAN+rVV10 (102 atoms): 2,101 s on 32 vCPUs (Intel Xeon).", "a crystal's single points in VASP, in r²SCAN+rVV10, r²SCAN, PBEsol and the LDA, with Bader's charges by critic2, 2 runs (6 to 24 atoms): 267 to 361 s each on 16 vCPUs (AMD EPYC).", "a crystal's one-shot HSE06 single point in VASP, after one in r²SCAN+rVV10, 2 runs (6 to 24 atoms): 287 to 763 s each on 16 vCPUs (AMD EPYC, Intel Xeon).", "a film's single points in VASP, in r²SCAN+rVV10, r²SCAN, PBEsol and the LDA, with Bader's charges by critic2 (18 atoms): 535 s on 16 vCPUs (Intel Xeon).", "a film's one-shot HSE06 single point in VASP, after one in r²SCAN+rVV10 (18 atoms): 430 s on 16 vCPUs (AMD EPYC).", "a film's HSE06 single point in VASP, after one in r²SCAN+rVV10 (18 atoms): 3,570 s on 32 vCPUs (Intel Xeon).", "a crystal's single points in VASP, in r²SCAN+rVV10, r²SCAN, PBEsol and the LDA, with Bader's charges by critic2 (6 atoms): 140 s on 8 vCPUs (Intel Xeon).", "a crystal's one-shot HSE06 single point in VASP, after one in r²SCAN+rVV10 (6 atoms): 509 s on 8 vCPUs (AMD EPYC).", "a crystal's HSE06 single point in VASP, after one in r²SCAN+rVV10 (6 atoms): 2,113 s on 32 vCPUs (AMD EPYC).", "a molecule's r²SCAN+rVV10 relaxation in VASP, and its single points in the other functionals (3 atoms): 457 s on 16 vCPUs (AMD EPYC)."]}